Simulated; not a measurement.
{"formula": "AgPd(IO3)3", "space_group": "P-1", "property": "the gap, split-off energies, and Rashba and valley splittings of an insulator", "method": {"name": "a study of the band edges with spin–orbit coupling, starting from the crystal as relaxed in r²SCAN", "program": "dft", "settings": {"functional": "r2SCAN"}, "run_in": "r²SCAN with spin–orbit coupling", "as_run": ["The DFT code calculated the crystal again in r²SCAN with spin–orbit coupling, self-consistently and with no atom moved."], "in_general": "The DFT code finds the band edges self-consistently with spin–orbit coupling, on the ground state's structure. A Rashba or other linear coefficient is half the slope at which the spins' branches part, from where time reversal joins them. In r²SCAN, split-off energies lie typically 5% under the measurements in Carrier and Wei (arXiv:cond-mat/0403409). One giant Rashba splitting matches Sakano's photoemission (arXiv:1205.3005). The gaps are too narrow. The DFT code gives the levels and spins. Our own scripts take their differences and slopes, and take the crystal field out of a split-off energy by Hopfield's model."}, "notes": ["The DFT code calculated the crystal again in r²SCAN with spin–orbit coupling, self-consistently and with no atom moved.", "The crystal has an inversion, which with time reversal keeps every level twofold, so no band's spins are split."], "values": {"band_gap_with_spin–orbit_coupling_in_r²SCAN_in_eV": 1.81, "split-off_energy_of_the_valence_edge_in_r²SCAN_in_eV": null, "spin_splitting_at_the_valence_edge_in_r²SCAN_in_meV": 0, "linear_coefficient_of_the_valence_edge's_spin_splitting_in_r²SCAN_in_eV_Å": 0, "share_of_Rashba's_pattern_in_the_valence_edge's_spins_in_r²SCAN_in_%": 0, "share_of_the_valence_edge's_spins_on_one_axis_in_r²SCAN_in_%": null, "overall_share_of_the_valence_edge's_spins_on_one_axis_in_r²SCAN_in_%": null, "split-off_energy_of_the_conduction_edge_in_r²SCAN_in_eV": null, "spin_splitting_at_the_conduction_edge_in_r²SCAN_in_meV": 0, "linear_coefficient_of_the_conduction_edge's_spin_splitting_in_r²SCAN_in_eV_Å": 0, "share_of_Rashba's_pattern_in_the_conduction_edge's_spins_in_r²SCAN_in_%": 0, "share_of_the_conduction_edge's_spins_on_one_axis_in_r²SCAN_in_%": null, "overall_share_of_the_conduction_edge's_spins_on_one_axis_in_r²SCAN_in_%": null, "valley_splitting_of_the_valence_edge_in_r²SCAN_in_meV": 0}, "structure": {"cell": {"a": 7.385, "b": 8.078, "c": 8.519, "alpha": 63.18, "beta": 76.7, "gamma": 82.74}, "sites": [["Ag", "2i", 0.3085, 0.164, 0.1635], ["Pd", "1a", 0, 0, 0], ["Pd", "1b", 0, 0, 0.5], ["I", "2i", 0.2588, 0.6448, 0.7632], ["I", "2i", 0.2815, 0.2054, 0.5992], ["I", "2i", 0.3045, 0.7114, 0.2145], ["O", "2i", 0.0817, 0.2222, 0.7703], ["O", "2i", 0.107, 0.861, 0.7236], ["O", "2i", 0.137, 0.2272, 0.438], ["O", "2i", 0.2198, 0.56, 0.0018], ["O", "2i", 0.2724, 0.9329, 0.014], ["O", "2i", 0.3253, 0.4466, 0.5065], ["O", "2i", 0.3319, 0.828, 0.3469], ["O", "2i", 0.4512, 0.3282, 0.8649], ["O", "2i", 0.4781, 0.764, 0.6874]], "relaxed_in": "r²SCAN", "starting_structure": "a measured one from the Crystallography Open Database"}, "notes_on_the_results": {"notes": ["Band gap with the coupling: 1.81 eV, indirect, from the zone-boundary point k = (0, 0.5, 0) to the zone-boundary point k = (0.5, 0, 0.5), against 1.87 eV without it. At the conduction edge's k-point the direct gap is only 47 meV wider. Here k is in the reciprocal axes of the conventional cell.", "Without the coupling, neither edge is a threefold level that lies clear of the other bands, so no split-off energy is given."]}, "run_times": {"this_calculation": ["r²SCAN+SOC single point with band energies (28 atoms, 3×3×3 k-mesh, with a search for the band edges over many further k-points): 40 s on 16 vCPUs (Intel Xeon)."]}}